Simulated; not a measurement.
{"formula": "BaYGaS4", "space_group": "P2_1/m", "property": "phonon spectrum", "method": {"name": "harmonic phonons by finite displacements in r²SCAN+rVV10", "program": "Our DFT code for the forces and phonopy 4.13 for the interpolation, with our own scripts for the force constants and sums", "known_error": "In our tests of r²SCAN, 11 of 136 crystals with a measured structure had an imaginary mode, and in 7 crystals whose lowest mode was at 20i to 73i cm⁻¹, VASP's lay within 9 cm⁻¹ of it."}, "notes": ["The force constants are from frozen waves at 8 distinct wavevectors, on a superlattice that is at least 12 Å across.", "The LO–TO splitting is from Born charges and ε∞ found by perturbation theory in our DFT code with r²SCAN.", "The optical frequencies at Γ are without the shift of the longitudinal modes.", "The zone's boundary is listed only where a wave doubles the cell.", "The dispersion's lines are in the reciprocal axes of the conventional cell, and run from Γ up to the wave that doubles the primitive cell. A point with * is interpolated, which is least sure for the lowest branches, and can make a real mode imaginary. At ζ = 0 the longitudinal modes have their shift for that direction.", "A negative frequency is an imaginary one.", "Wavevectors q are in the reciprocal axes of the conventional cell.", "The remaining notes are on the crystal's structure and ground state.", "The gap in r²SCAN+rVV10 is typically 20 to 30% too narrow, by our tests."], "caution": "Some of these results are doubtful; see the notes after them.", "values": {"has_imaginary_modes": true, "most_imaginary_frequency_cm-1": -80, "most_imaginary_at": "Γ", "highest_frequency_cm-1": 425, "optical_frequencies_at_gamma_cm-1": [-80, 46, 62, 70, 75, 75, 84, 93, 97, 115, 116, 118, 130, 134, 140, 142, 161, 164, 169, 172, 175, 182, 202, 208, 223, 225, 235, 239, 257, 266, 284, 333, 335, 364, 370, 378, 382, 392, 404], "highest_longitudinal_frequency_at_gamma_cm-1": 425, "frequencies_at_zone_boundary_cm-1": {"q = (1/2, 0, 1/2)": [-79, -40, 44, 45, 50, 61, 74, 86, 89, 90, 99, 104, 111, 114, 122, 126, 133, 137, 139, 147, 153, 171, 177, 185, 186, 199, 208, 220, 235, 237, 250, 257, 280, 289, 333, 335, 369, 371, 383, 394, 395, 400], "q = (1/2, 0, 0)": [-78, -43, 55, 61, 66, 70, 71, 76, 78, 83, 103, 109, 111, 112, 116, 127, 135, 135, 142, 146, 149, 170, 174, 179, 195, 199, 208, 221, 221, 246, 246, 261, 278, 299, 333, 335, 365, 371, 381, 385, 400, 409], "q = (0, 0, 1/2)": [-78, 40, 44, 50, 54, 58, 70, 75, 88, 89, 94, 101, 114, 117, 118, 124, 134, 134, 147, 160, 163, 164, 170, 177, 187, 203, 208, 221, 228, 234, 257, 259, 269, 288, 333, 335, 370, 371, 382, 384, 395, 423], "q = (0, 1/2, 0)": [23, 23, 53, 53, 63, 63, 69, 69, 90, 90, 101, 101, 107, 107, 127, 127, 141, 141, 157, 157, 163, 163, 175, 175, 207, 207, 227, 227, 235, 235, 246, 246, 263, 263, 355, 355, 369, 369, 374, 374, 396, 396], "q = (0, 1/2, 1/2)": [28, 28, 55, 55, 70, 70, 84, 84, 92, 92, 95, 95, 107, 107, 121, 121, 142, 142, 154, 154, 163, 163, 173, 173, 217, 217, 224, 224, 236, 236, 245, 245, 259, 259, 355, 355, 366, 366, 377, 377, 402, 402], "q = (1/2, 1/2, 1/2)": [47, 47, 55, 55, 69, 69, 79, 79, 89, 89, 97, 97, 117, 117, 123, 123, 136, 136, 142, 142, 155, 155, 185, 185, 208, 208, 227, 227, 231, 231, 250, 250, 265, 265, 355, 355, 367, 367, 379, 379, 395, 395], "q = (1/2, 1/2, 0)": [51, 51, 55, 55, 69, 69, 81, 81, 85, 85, 103, 103, 115, 115, 117, 117, 137, 137, 145, 145, 156, 156, 188, 188, 199, 199, 225, 225, 234, 234, 255, 255, 265, 265, 354, 354, 367, 367, 376, 376, 397, 397]}, "dispersion_cm-1": {"(ζ, 0, 0)": {"ζ = 0": [-80, 0, 0, 0, 46, 62, 70, 75, 78, 84, 93, 97, 115, 116, 118, 130, 134, 140, 145, 161, 164, 172, 174, 182, 182, 202, 208, 223, 235, 236, 257, 266, 273, 303, 333, 335, 367, 370, 378, 382, 392, 418], "ζ = 1/8*": [-80, -16, 21, 30, 48, 62, 71, 74, 78, 84, 91, 98, 113, 118, 121, 129, 133, 138, 145, 158, 165, 172, 174, 177, 186, 202, 208, 223, 234, 237, 255, 264, 275, 303, 333, 335, 367, 371, 379, 383, 393, 417], "ζ = 1/4*": [-79, -29, 41, 50, 53, 62, 71, 73, 82, 86, 88, 101, 111, 118, 125, 126, 132, 135, 145, 153, 167, 168, 172, 177, 190, 201, 208, 222, 229, 241, 250, 263, 276, 302, 333, 335, 366, 371, 380, 384, 395, 414], "ζ = 1/2": [-78, -43, 55, 61, 66, 70, 71, 76, 78, 83, 103, 109, 111, 112, 116, 127, 135, 135, 142, 146, 149, 170, 174, 179, 195, 199, 208, 221, 221, 246, 246, 261, 278, 299, 333, 335, 365, 371, 381, 385, 400, 409]}, "(0, ζ, 0)": {"ζ = 0": [-32, 0, 0, 0, 46, 70, 72, 75, 75, 84, 93, 97, 115, 118, 118, 129, 138, 140, 142, 161, 164, 169, 172, 175, 182, 202, 223, 225, 235, 239, 242, 257, 266, 284, 335, 360, 364, 370, 378, 382, 392, 404], "ζ = 1/4*": [-23, 28, 34, 55, 56, 69, 71, 72, 80, 86, 89, 100, 106, 115, 127, 129, 139, 140, 144, 160, 161, 168, 176, 177, 188, 209, 221, 228, 232, 238, 246, 252, 261, 277, 342, 361, 366, 371, 376, 379, 393, 401], "ζ = 1/2": [23, 23, 53, 53, 63, 63, 69, 69, 90, 90, 101, 101, 107, 107, 127, 127, 141, 141, 157, 157, 163, 163, 175, 175, 207, 207, 227, 227, 235, 235, 246, 246, 263, 263, 355, 355, 369, 369, 374, 374, 396, 396]}, "(0, 0, ζ)": {"ζ = 0": [-80, 0, 0, 0, 46, 62, 70, 75, 75, 84, 93, 97, 115, 116, 118, 134, 139, 140, 161, 161, 164, 169, 172, 177, 182, 202, 208, 223, 228, 235, 257, 258, 266, 292, 333, 335, 370, 371, 378, 387, 392, 424], "ζ = 1/4*": [-79, 22, 28, 51, 51, 56, 68, 73, 76, 90, 91, 97, 115, 118, 118, 134, 135, 138, 154, 160, 164, 168, 171, 174, 185, 203, 208, 222, 228, 235, 257, 258, 267, 290, 333, 335, 370, 371, 380, 386, 394, 424], "ζ = 1/2": [-78, 40, 44, 50, 54, 58, 70, 75, 88, 89, 94, 101, 114, 117, 118, 124, 134, 134, 147, 160, 163, 164, 170, 177, 187, 203, 208, 221, 228, 234, 257, 259, 269, 288, 333, 335, 370, 371, 382, 384, 395, 423]}}, "density_of_states": {"bin_width_cm-1": 25, "percent_of_modes": [1, 4, 10, 10, 9, 10, 7, 6, 7, 8, 6, 2, 0, 3, 7, 7, 2], "percent_imaginary": 2.0}, "mean_frequency_cm-1": null, "zero_point_energy_meV_per_atom": null, "vibrational_entropy_J_per_K_mol_atoms": null, "isochoric_heat_capacity_J_per_K_mol_atoms": null}, "structure": {"cell": {"a": 6.471, "b": 6.64, "c": 8.386, "beta": 107.94}, "sites": [["Ba", "2e", 0.2484, 0.25, 0.4388], ["Y", "2e", 0.2754, 0.25, 0.946], ["Ga", "2e", 0.7292, 0.25, 0.8237], ["S", "2e", 0.924, 0.25, 0.644], ["S", "2e", 0.9484, 0.25, 0.0868], ["S", "4f", 0.4895, 0.508, 0.7811]], "relaxed_in": "r²SCAN+rVV10", "starting_structure": "a calculated one from the Alexandria database"}, "ground_state": {"method": "r²SCAN+rVV10", "program": "our DFT code", "energy_above_hull_meV_per_atom": 58, "magnetic_order": "none"}, "notes_on_the_results": {"notes": ["There are imaginary modes at 4 of the 8 wavevectors that were calculated. The lowest calculated mode is 80i cm⁻¹ at Γ. It has 82% of its kinetic energy on S and 17% on Y, and moves the atoms mostly along b. S moves furthest. So the crystal would distort at 0 K, unless zero-point motion prevents it. Heat can make such a structure stable, which harmonic phonons can't show.", "The sums over the modes don't count as values, since they need every mode to be real. With every imaginary mode, which is 2.0% of all, taken as a real one of the same size, the sums over the zone give a mean frequency of 188 cm⁻¹, a zero-point energy of 35.0 meV per atom, and at 298 K an entropy of 33.7 and a heat capacity of 22.9 J/(K·mol of atoms). The lowest gap in the spectrum runs from 303 to 333 cm⁻¹."]}, "run_times": {"this_property": ["Our DFT code, r²SCAN+rVV10 single point, 110 runs: from 6 s (14 atoms, 96 k-points) to 51 s (28 atoms, 48 k-points) on 16 vCPUs, summing to 38 min.", "Our DFT code, r²SCAN DFPT permittivity and Born charges with their ground state (14 atoms, 48 k-points, further k-points of its own for the field's response): 24 s on 16 vCPUs (AMD EPYC).", "phonopy, phonon spectrum and thermal properties from given force constants (14 atoms): 8 s on 4 vCPUs (Intel Xeon).", "phonopy, phonon density of states from given force constants (14 atoms): 3 s on 4 vCPUs (Intel Xeon).", "phonopy, phonon dispersion from given force constants (14 atoms): 1 s on 4 vCPUs (Intel Xeon).", "Together these used 10 vCPU-hours."]}}